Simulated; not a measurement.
{"formula": "Zn3(AsO4)2·4H2O", "space_group": "P-1", "property": "phonon spectrum", "method": {"name": "harmonic phonons by finite displacements in r²SCAN", "program": "The DFT code for the forces and phonopy 4.13 for the interpolation, with our own scripts for the force constants and sums", "known_error": "In our tests of r²SCAN on insulators without moments, the highest optical frequency at Γ, without any longitudinal shift, was typically 1.3% from the measured one (91 crystals) and the entropy at 298 K 1.2% (62), with nine in ten within about 6 and 4%, but one soft polar mode was 30% too low."}, "notes": ["The force constants are from frozen waves at 8 distinct wavevectors, on a superlattice that is at least 10 Å across.", "The LO–TO splitting is from Born charges and ε∞ found by perturbation theory with r²SCAN.", "The optical frequencies at Γ are without the shift of the longitudinal modes.", "The sums over the modes are given whether or not the crystal survives to each temperature, and leave out anharmonicity and thermal expansion.", "An instability between the calculated wavevectors could be missed, as could a weak one to a uniform strain.", "The Debye temperature is that of a Debye spectrum with the same mean frequency, and can lie far from the usual one, which rests on the sound waves.", "The dispersion's lines are in the reciprocal axes of the conventional cell, and run from Γ up to the wave that doubles the primitive cell. A point with * is interpolated, which is least sure for the lowest branches, and can make a real mode imaginary. At ζ = 0 the longitudinal modes have their shift for that direction.", "Wavevectors q are in the reciprocal axes of the conventional cell.", "The remaining notes are on the crystal's structure and ground state.", "The gap in r²SCAN is typically 20 to 30% too narrow, by our tests."], "values": {"has_imaginary_modes": false, "highest_frequency_cm-1": 3541, "optical_frequencies_at_gamma_cm-1": [73, 91, 95, 97, 98, 118, 121, 126, 155, 160, 160, 168, 172, 184, 195, 198, 204, 213, 214, 236, 253, 256, 264, 268, 292, 298, 304, 315, 333, 350, 374, 393, 416, 423, 439, 446, 467, 470, 511, 533, 547, 559, 654, 655, 729, 750, 759, 762, 809, 811, 820, 826, 828, 832, 837, 848, 878, 903, 904, 960, 1589, 1589, 1682, 1688, 3283, 3288, 3350, 3365, 3451, 3462, 3497, 3505], "highest_longitudinal_frequency_at_gamma_cm-1": 3541, "frequencies_at_zone_boundary_cm-1": {"q = (0, 0, 1/2)": [40, 47, 58, 76, 90, 96, 99, 102, 118, 122, 136, 145, 157, 162, 173, 176, 189, 189, 201, 213, 217, 220, 227, 244, 249, 273, 284, 288, 296, 308, 310, 330, 358, 365, 394, 412, 422, 441, 449, 473, 476, 532, 538, 562, 598, 654, 658, 729, 754, 763, 770, 803, 812, 823, 824, 831, 834, 838, 876, 885, 903, 905, 960, 1589, 1592, 1682, 1690, 3295, 3304, 3369, 3373, 3453, 3464, 3497, 3534], "q = (1/2, 0, 0)": [49, 59, 68, 88, 94, 105, 114, 119, 123, 125, 134, 134, 155, 158, 170, 178, 180, 181, 196, 199, 215, 226, 230, 250, 268, 271, 274, 279, 300, 308, 314, 341, 351, 366, 394, 427, 428, 439, 454, 470, 478, 521, 522, 549, 564, 646, 654, 741, 748, 758, 766, 801, 815, 816, 826, 833, 834, 851, 872, 875, 924, 939, 955, 1587, 1590, 1683, 1697, 3284, 3289, 3351, 3352, 3453, 3473, 3503, 3513], "q = (0, 1/2, 0)": [52, 59, 66, 79, 96, 103, 116, 119, 127, 139, 146, 151, 160, 164, 180, 188, 193, 198, 199, 208, 219, 224, 241, 242, 256, 258, 275, 284, 288, 303, 304, 334, 344, 374, 398, 406, 426, 455, 456, 470, 475, 522, 532, 543, 545, 646, 665, 725, 757, 768, 794, 807, 821, 826, 830, 833, 839, 856, 860, 886, 898, 914, 951, 1587, 1591, 1684, 1686, 3284, 3286, 3355, 3357, 3453, 3460, 3501, 3509], "q = (1/2, 0, 1/2)": [55, 68, 69, 85, 94, 100, 116, 118, 122, 133, 134, 139, 157, 162, 166, 179, 183, 186, 193, 211, 215, 219, 226, 246, 253, 274, 276, 288, 296, 306, 310, 337, 348, 365, 391, 423, 432, 444, 448, 474, 476, 524, 526, 550, 570, 646, 654, 737, 743, 766, 766, 804, 812, 824, 825, 830, 834, 850, 862, 882, 922, 943, 952, 1587, 1590, 1682, 1698, 3286, 3298, 3346, 3355, 3460, 3474, 3502, 3512], "q = (0, 1/2, 1/2)": [71, 73, 75, 83, 95, 108, 118, 127, 136, 139, 141, 146, 163, 171, 178, 182, 185, 199, 205, 211, 212, 223, 227, 245, 250, 260, 276, 277, 288, 299, 308, 336, 352, 359, 396, 406, 421, 454, 462, 474, 476, 524, 534, 546, 548, 644, 662, 725, 756, 769, 794, 805, 810, 821, 833, 837, 848, 852, 873, 874, 899, 911, 951, 1589, 1591, 1685, 1686, 3292, 3295, 3354, 3362, 3454, 3457, 3499, 3514], "q = (1/2, 1/2, 0)": [77, 77, 83, 93, 105, 109, 110, 124, 132, 142, 152, 160, 160, 165, 170, 184, 187, 191, 195, 209, 220, 224, 226, 245, 260, 266, 277, 280, 291, 300, 310, 329, 347, 358, 394, 423, 430, 439, 451, 478, 481, 517, 520, 553, 555, 637, 657, 716, 769, 769, 781, 811, 813, 817, 820, 835, 836, 863, 872, 884, 909, 938, 946, 1586, 1589, 1686, 1689, 3284, 3287, 3348, 3353, 3457, 3464, 3499, 3516], "q = (1/2, 1/2, 1/2)": [77, 80, 87, 98, 104, 112, 112, 123, 130, 149, 153, 156, 164, 172, 178, 181, 189, 190, 192, 208, 210, 218, 225, 246, 257, 270, 275, 285, 292, 300, 304, 327, 344, 354, 394, 422, 428, 441, 455, 472, 484, 519, 525, 552, 554, 636, 655, 714, 762, 774, 782, 811, 812, 821, 825, 829, 834, 865, 872, 876, 913, 940, 946, 1587, 1590, 1686, 1690, 3286, 3291, 3348, 3350, 3461, 3464, 3501, 3513]}, "dispersion_cm-1": {"(ζ, 0, 0)": {"ζ = 0": [0, 0, 0, 73, 91, 95, 98, 98, 118, 121, 126, 157, 160, 163, 168, 172, 184, 196, 204, 204, 213, 219, 244, 253, 259, 267, 268, 292, 298, 308, 315, 333, 350, 374, 399, 423, 423, 446, 455, 467, 475, 521, 533, 547, 560, 654, 658, 734, 750, 759, 762, 811, 812, 826, 827, 828, 832, 846, 866, 900, 903, 923, 960, 1589, 1589, 1682, 1694, 3283, 3288, 3357, 3365, 3451, 3471, 3497, 3513], "ζ = 1/4*": [31, 37, 66, 73, 91, 96, 102, 114, 120, 124, 130, 147, 156, 161, 167, 175, 185, 186, 198, 204, 215, 219, 239, 255, 261, 265, 274, 286, 302, 309, 312, 337, 351, 370, 396, 423, 426, 442, 456, 469, 476, 519, 531, 546, 562, 651, 655, 737, 750, 758, 764, 802, 818, 821, 828, 832, 834, 852, 854, 890, 917, 932, 957, 1588, 1590, 1683, 1695, 3284, 3288, 3353, 3359, 3452, 3473, 3500, 3513], "ζ = 1/2": [49, 59, 68, 88, 94, 105, 114, 119, 123, 125, 134, 134, 155, 158, 170, 178, 180, 181, 196, 199, 215, 226, 230, 250, 268, 271, 274, 279, 300, 308, 314, 341, 351, 366, 394, 427, 428, 439, 454, 470, 478, 521, 522, 549, 564, 646, 654, 741, 748, 758, 766, 801, 815, 816, 826, 833, 834, 851, 872, 875, 924, 939, 955, 1587, 1590, 1683, 1697, 3284, 3289, 3351, 3352, 3453, 3473, 3503, 3513]}, "(0, ζ, 0)": {"ζ = 0": [0, 0, 0, 73, 91, 95, 97, 98, 121, 126, 127, 155, 160, 165, 168, 184, 184, 196, 204, 204, 213, 217, 236, 253, 260, 267, 268, 292, 298, 308, 319, 337, 350, 374, 400, 416, 423, 446, 450, 467, 473, 520, 533, 547, 563, 654, 655, 732, 750, 762, 798, 811, 814, 826, 827, 827, 832, 838, 878, 887, 903, 905, 960, 1589, 1592, 1682, 1688, 3283, 3288, 3351, 3365, 3451, 3465, 3497, 3512], "ζ = 1/4*": [29, 31, 67, 88, 95, 98, 102, 104, 123, 134, 136, 146, 159, 170, 176, 184, 186, 197, 201, 206, 214, 219, 236, 250, 258, 260, 274, 288, 298, 302, 313, 335, 347, 374, 399, 411, 425, 450, 454, 468, 474, 521, 533, 543, 556, 647, 663, 728, 755, 764, 797, 808, 818, 826, 829, 832, 837, 838, 873, 886, 900, 910, 955, 1588, 1591, 1682, 1687, 3283, 3287, 3352, 3362, 3451, 3463, 3499, 3511], "ζ = 1/2": [52, 59, 66, 79, 96, 103, 116, 119, 127, 139, 146, 151, 160, 164, 180, 188, 193, 198, 199, 208, 219, 224, 241, 242, 256, 258, 275, 284, 288, 303, 304, 334, 344, 374, 398, 406, 426, 455, 456, 470, 475, 522, 532, 543, 545, 646, 665, 725, 757, 768, 794, 807, 821, 826, 830, 833, 839, 856, 860, 886, 898, 914, 951, 1587, 1591, 1684, 1686, 3284, 3286, 3355, 3357, 3453, 3460, 3501, 3509]}, "(0, 0, ζ)": {"ζ = 0": [0, 0, 0, 73, 91, 95, 97, 98, 120, 121, 126, 160, 160, 164, 168, 174, 184, 197, 198, 204, 213, 219, 246, 253, 259, 267, 268, 292, 298, 306, 315, 335, 350, 374, 394, 418, 423, 441, 446, 467, 475, 533, 547, 547, 602, 654, 660, 730, 750, 762, 770, 810, 811, 821, 826, 827, 832, 837, 875, 890, 903, 906, 960, 1589, 1593, 1682, 1690, 3288, 3310, 3365, 3377, 3451, 3465, 3497, 3535], "ζ = 1/4*": [24, 28, 59, 69, 88, 91, 98, 104, 117, 121, 131, 150, 159, 165, 168, 179, 188, 191, 200, 210, 216, 220, 235, 246, 255, 270, 277, 291, 297, 307, 312, 332, 353, 371, 394, 413, 423, 442, 447, 468, 477, 533, 540, 557, 600, 654, 659, 729, 752, 763, 770, 806, 812, 822, 825, 830, 832, 837, 876, 888, 903, 906, 960, 1589, 1592, 1682, 1690, 3291, 3308, 3367, 3375, 3452, 3465, 3497, 3534], "ζ = 1/2": [40, 47, 58, 76, 90, 96, 99, 102, 118, 122, 136, 145, 157, 162, 173, 176, 189, 189, 201, 213, 217, 220, 227, 244, 249, 273, 284, 288, 296, 308, 310, 330, 358, 365, 394, 412, 422, 441, 449, 473, 476, 532, 538, 562, 598, 654, 658, 729, 754, 763, 770, 803, 812, 823, 824, 831, 834, 838, 876, 885, 903, 905, 960, 1589, 1592, 1682, 1690, 3295, 3304, 3369, 3373, 3453, 3464, 3497, 3534]}}, "density_of_states": {"bin_width_cm-1": 200, "percent_of_modes": [25, 22, 13, 8, 16, 0, 0, 3, 3, 0, 0, 0, 0, 0, 0, 0, 5, 5]}, "mean_frequency_cm-1": 805, "mean_frequency_by_element_cm-1": {"Zn": 175, "H": 1697, "As": 328, "O": 447}, "debye_temperature_of_the_mean_frequency_K": 1544, "widest_gap_cm-1": 1585, "branch_groups": [{"branches": 34, "range_cm-1": [0, 375], "kinetic_energy_percent": {"O": 59, "Zn": 24, "As": 13}}, {"branches": 7, "range_cm-1": [391, 488], "kinetic_energy_percent": {"O": 83}}, {"branches": 4, "range_cm-1": [511, 607], "kinetic_energy_percent": {"O": 52, "H": 42}}, {"branches": 2, "range_cm-1": [636, 665], "kinetic_energy_percent": {"H": 93}}, {"branches": 16, "range_cm-1": [714, 960], "kinetic_energy_percent": {"H": 48, "O": 45}}, {"branches": 2, "range_cm-1": [1586, 1595], "kinetic_energy_percent": {"H": 94}}, {"branches": 2, "range_cm-1": [1682, 1698], "kinetic_energy_percent": {"H": 94}}, {"branches": 2, "range_cm-1": [3283, 3314], "kinetic_energy_percent": {"H": 94}}, {"branches": 2, "range_cm-1": [3346, 3382], "kinetic_energy_percent": {"H": 95}}, {"branches": 2, "range_cm-1": [3451, 3480], "kinetic_energy_percent": {"H": 93}}, {"branches": 2, "range_cm-1": [3497, 3541], "kinetic_energy_percent": {"H": 94}}], "zero_point_energy_meV_per_atom": 149.6, "vibrational_free_energy_meV_per_atom": {"50 K": 149, "100 K": 148, "200 K": 140, "298 K": 127, "600 K": 58, "1000 K": -80}, "vibrational_entropy_J_per_K_mol_atoms": {"50 K": 1.2, "100 K": 4.2, "200 K": 10.4, "298 K": 15.7, "600 K": 27.7, "1000 K": 38.1}, "isochoric_heat_capacity_J_per_K_mol_atoms": {"50 K": 2.6, "100 K": 6.5, "200 K": 11.6, "298 K": 14.7, "600 K": 19.2, "1000 K": 21.4}, "isochoric_specific_heat_at_298_K_J_per_g_K": 0.674, "mean_on_site_force_constant_N_per_m": {"Zn": 169, "H": 258, "As": 791, "O": 365}, "rms_displacement_along_one_axis_at_298_K_Å": {"Zn": 0.102, "H": 0.173, "As": 0.085, "O": 0.113}, "rms_displacement_along_one_axis_at_0_K_Å": {"Zn": 0.046, "H": 0.137, "As": 0.037, "O": 0.064}, "rms_displacement_by_axis_at_298_K_Å": {"Zn": {"a": 0.102, "b": 0.1, "c": 0.103}, "H": {"a": 0.167, "b": 0.186, "c": 0.166}, "As": {"a": 0.09, "b": 0.082, "c": 0.082}, "O": {"a": 0.117, "b": 0.118, "c": 0.104}}}, "structure": {"cell": {"a": 5.412, "b": 5.945, "c": 7.604, "alpha": 92.82, "beta": 94.98, "gamma": 90.96}, "sites": [["Zn", "1a", 0, 0, 0], ["Zn", "2i", 0.3133, 0.2407, 0.3979], ["H", "2i", 0.2462, 0.3949, 0.0312], ["H", "2i", 0.2481, 0.7692, 0.7734], ["H", "2i", 0.264, 0.3005, 0.8342], ["H", "2i", 0.3972, 0.7716, 0.9605], ["As", "2i", 0.164, 0.7391, 0.3696], ["O", "2i", 0.1395, 0.3052, 0.6065], ["O", "2i", 0.1894, 0.9732, 0.2486], ["O", "2i", 0.2291, 0.7617, 0.901], ["O", "2i", 0.2778, 0.5147, 0.2622], ["O", "2i", 0.2747, 0.2587, 0.9583], ["O", "2i", 0.33, 0.8031, 0.5645]], "relaxed_in": "r²SCAN", "starting_structure": "a calculated one from the Materials Project"}, "ground_state": {"method": "r²SCAN", "program": "dft", "energy_above_hull_meV_per_atom": 0, "magnetic_order": "none"}, "notes_on_the_results": {"notes": ["The zone's boundary is listed only where a wave doubles the cell. The softest mode there has 36% of its kinetic energy on Zn, 33% on As and 31% on O."]}, "run_times": {"this_property": ["r²SCAN single point, 79 runs (25 atoms, 48 k-points): 16 to 33 s each on 4 vCPUs (AMD EPYC), summing to 28 min.", "r²SCAN single point, 273 runs (50 atoms, 24 k-points): 11 to 33 s each on 16 vCPUs, summing to 65 min.", "r²SCAN DFPT permittivity and Born charges with their ground state (25 atoms, 40 k-points, further k-points of its own for the field's response): 19 s on 16 vCPUs (AMD EPYC).", "phonopy, phonon spectrum and thermal properties from given force constants (25 atoms): 12 s on 4 vCPUs (AMD EPYC).", "phonopy, phonon density of states from given force constants (25 atoms): 5 s on 4 vCPUs (AMD EPYC).", "phonopy, phonon dispersion from given force constants (25 atoms): 1 s on 4 vCPUs (AMD EPYC).", "Together these used 19 vCPU-hours."]}}